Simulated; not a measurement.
{"formula": "C5H12ClNO", "space_group": "P2_1/c", "property": "relaxed structure and formation energy", "method": {"name": "r²SCAN+rVV10", "program": "dft", "known_error": "On molecular and organic crystals with hydrogen in our tests, none with a Hubbard U, it put 14 formation energies 0.1 eV per atom below their measured enthalpies, and made volumes 5% too small, on average. Its competing phases and elements may have used any of our builds. Put on one zero, their energies agreed within 0.13 meV per atom in nine of ten, but about one magnetic run in fifty ended in another state."}, "notes": ["The hull is built from a list of measured and predicted phases of these elements, in the same method. Most of those were relaxed by a learned potential and then loosely by DFT, which in a few left the potential's cell as it was.", "The formation energy leaves out zero-point energy, which matters with so much hydrogen, and in our tests those of compounds rich in N–H bonds lay 0.06 to 0.19 eV per atom below their measured enthalpies.", "The cohesive energy is relative to free atoms, and not to free molecules.", "An organic compound can lie far above the hull and still keep, since its bonds change only over high barriers.", "The groups are judged by their atoms' distances, and leave out bonds to metals.", "A label such as C1 counts that element's sites, in the structure's order.", "The formation energy is relative to graphite, H₂ molecules, O₂ molecules, N₂ molecules and Cl₂ molecules.", "In a crystal of molecules, the gap in r²SCAN+rVV10 was typically 35 to 45% narrower than by G₀W₀ in our tests."], "structure": {"cell": {"a": 9.884, "b": 8.677, "c": 7.524, "beta": 96.67}, "sites": [["C", "4e", 0.0586, 0.0488, 0.2771], ["C", "4e", 0.1444, 0.6009, 0.7905], ["C", "4e", 0.1488, 0.168, 0.3836], ["C", "4e", 0.29, 0.1249, 0.337], ["C", "4e", 0.2903, 0.5494, 0.8582], ["H", "4e", 0.0408, 0.5348, 0.1756], ["H", "4e", 0.0394, 0.085, 0.1372], ["H", "4e", 0.108, 0.6841, 0.8827], ["H", "4e", 0.1226, 0.2126, 0.8499], ["H", "4e", 0.1416, 0.6585, 0.661], ["H", "4e", 0.1473, 0.1524, 0.528], ["H", "4e", 0.2964, 0.1539, 0.1959], ["H", "4e", 0.3165, 0.5764, 0.9999], ["H", "4e", 0.3783, 0.5984, 0.625], ["H", "4e", 0.3883, 0.7438, 0.7764], ["H", "4e", 0.391, 0.1973, 0.9338], ["H", "4e", 0.4911, 0.5925, 0.8096], ["O", "4e", 0.402, 0.1908, 0.4459], ["N", "4e", 0.3942, 0.6253, 0.7605], ["Cl", "4e", 0.3253, 0.5332, 0.3536]], "relaxed_in": "r²SCAN+rVV10", "before_relaxation": {"source": "a measured one from the Crystallography Open Database", "space_group": "P2_1/c", "cell": {"a": 10.13, "b": 8.736, "c": 7.657, "beta": 98.68}, "sites": [["C", "4e", 0.0635, 0.0456, 0.2699], ["C", "4e", 0.1497, 0.6006, 0.7787], ["C", "4e", 0.1528, 0.165, 0.3764], ["C", "4e", 0.2906, 0.1249, 0.3318], ["C", "4e", 0.2929, 0.5486, 0.8506], ["H", "4e", 0.0222, 0.5285, 0.1871], ["H", "4e", 0.0416, 0.0783, 0.1472], ["H", "4e", 0.1198, 0.6797, 0.8595], ["H", "4e", 0.1264, 0.2315, 0.8461], ["H", "4e", 0.1454, 0.6462, 0.6632], ["H", "4e", 0.1548, 0.1477, 0.5005], ["H", "4e", 0.2954, 0.1513, 0.2097], ["H", "4e", 0.3164, 0.5723, 0.9736], ["H", "4e", 0.3796, 0.6017, 0.6432], ["H", "4e", 0.3869, 0.7226, 0.7681], ["H", "4e", 0.3908, 0.217, 0.9338], ["H", "4e", 0.476, 0.5919, 0.7959], ["O", "4e", 0.4011, 0.1907, 0.4432], ["N", "4e", 0.3943, 0.6219, 0.7555], ["Cl", "4e", 0.3294, 0.5358, 0.3466]]}}, "values": {"formation_energy_eV_per_atom": -0.373, "energy_above_hull_meV_per_atom": 95, "cohesive_energy_eV_per_atom": 4.15, "band_gap_eV": 6.35, "gap_is_direct": false, "least_direct_gap_eV": 6.38, "density_g_per_cm3": 1.43, "volume_Å3_per_atom": 8.01, "magnetic_order": "none", "covalent_groups_of_non_metals_per_formula_unit": {"C5H12NO": 1}, "dimensions_of_bonding": 0, "is_polar": false, "nearest_neighbours_Å": {"H–O": 0.98, "H–N": 1.03, "C–H": 1.09, "H–Cl": 2.13}, "neighbours": {"C1, C2 and C3": "2 H at 1.09 to 1.10 Å (106 to 109° apart) and 2 C at 1.52 to 1.55 Å (C–C–C 102 to 105°)", "C4": "1 H at 1.10 Å, 1 O at 1.42 Å and 2 C at 1.52 Å", "C5": "1 H at 1.09 Å, 1 N at 1.48 Å and 2 C at 1.52 and 1.54 Å", "H1, H2, H3, H4, H5, H6, H7 and H8": "1 C at 1.09 to 1.10 Å", "H9 and H10": "1 N at 1.04 Å, facing 1 Cl at 2.13 Å (N–H···Cl 162 to 174°)", "H11": "1 O at 0.98 Å, facing 1 Cl at 2.17 Å (O–H···Cl 165°)", "H12": "1 N at 1.03 Å, facing 1 O at 2.19 Å (N–H···O 122°)", "O": "1 H at 0.98 Å and 1 C at 1.42 Å", "N": "3 H (1 at 1.03 and 2 at 1.04 Å) and 1 C at 1.48 Å", "Cl": "3 H (2 at 2.13 and 1 at 2.17 Å)"}, "lowest_mixture_of_other_formulas": [{"formula": "CH4", "space_group": "I-43m", "share_of_atoms": 0.375, "formation_energy_eV_per_atom": -0.258, "structure_is_from": "the Materials Project"}, {"formula": "NH4Cl", "space_group": "P-43m", "share_of_atoms": 0.3, "formation_energy_eV_per_atom": -0.706, "structure_is_from": "the Materials Project"}, {"formula": "C", "share_of_atoms": 0.175}, {"formula": "H2O", "space_group": "R-3", "share_of_atoms": 0.15, "formation_energy_eV_per_atom": -1.067, "structure_is_from": "the Materials Project"}], "energy_above_that_mixture_meV_per_atom": 95}, "measured": ["Measured at 103 K: a = 10.130 Å, b = 8.736 Å, c = 7.657 Å and β = 98.68° (Zheng et al., Acta Crystallographica E, 2007; COD 2213190). The relaxed volume is 4.3% smaller. In the measured cell, the relaxed fractional coordinates put every atom but H within 0.12 Å of its measured place, and every H within 0.24 Å. A measured place of H is often rough, above all where it was found with X-rays, which hardly see H and put it too near the atom that it is bonded to.", "Measured: volume 8.69 Å³/atom (100 K, diffraction).", "Measured: volume 8.37 Å³/atom (103 K, diffraction).", "Measured: volume 9.05 Å³/atom (173 K, diffraction)."], "notes_on_the_results": {"notes": ["DFT reaches this structure both by itself and after a learned potential has taken the relaxation's first steps. No distortion of lower symmetry was looked for, except any that an order of spins or orbitals brings, so the crystal may be unstable against one.", "The strongest bonds, judged by their lengths, form separate C₅H₁₂ON groups and single Cl atoms, and the shortest contact between those is H–Cl at 2.13 Å. Between atoms other than H it is O–N at 2.87 Å.", "Another structure of this formula, a measured one (COD 7219502) in space group P2_1/c too, made of separate Cl and C₅H₁₂ON groups whose atoms are bonded differently, lies 8 meV per atom above the crystal.", "No moments survive from a start with parallel spins.", "The band gap is indirect, from the zone-boundary point k = (0.5, 0.5, −0.5) to the zone-boundary point k = (0.5, 0, 0). The least direct gap lies at the zone-boundary point k = (0.5, 0, 0). Here k is in the reciprocal axes of the conventional cell."]}, "run_times": {"relaxation_and_ground_state": ["The learned potential PET-MAD, first guess at the structure, which DFT may not use (80 atoms): 53 s on 4 vCPUs (AMD EPYC).", "r²SCAN+rVV10 single point, 2 runs (80 atoms, 18 k-points, spin-polarised): 28 s each on 16 vCPUs (Intel Xeon).", "r²SCAN+rVV10 relaxation, 4 runs (80 atoms): from 20 s (60 k-points, 2 steps) to 29 s (18 k-points, 12 steps) on 16 vCPUs, summing to 92 s.", "r²SCAN+rVV10 single point with band energies, 2 runs (80 atoms, 3×3×3 k-mesh): 18 s (bands at 36 k-points) and 37 s (bands at 69 k-points) on 16 vCPUs.", "Together these used 58 vCPU-minutes."]}}